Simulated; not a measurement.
{"formula": "CsKMgH4", "space_group": "Cmcm", "property": "effective masses", "method": {"name": "r²SCAN without spin–orbit coupling or phonons, as the bare bands' conductivity masses, averaged over each edge's carriers at 300 K", "program": "The DFT code and BoltzTraP2 26.3.1", "known_error": "In our tests against HSE06 with spin–orbit coupling, r²SCAN's mean masses were 8% off for the electrons of 12 semiconductors and 13% off for the holes of nine, which were mostly too light."}, "notes": ["A carrier's mass is the harmonic mean over directions.", "The distance to the next band is the least at one k-point, among the states within 0.1 eV of the edge.", "Coordinates of k are in the reciprocal axes of the conventional cell.", "The remaining notes are on the crystal's structure and ground state.", "The gap in r²SCAN is typically 20 to 30% too narrow, by our tests."], "structure": {"cell": {"a": 5.906, "b": 14.502, "c": 5.89}, "sites": [["Cs", "4c", 0, 0.096, 0.25], ["K", "4c", 0, 0.3788, 0.25], ["Mg", "4c", 0, 0.749, 0.25], ["H", "4c", 0, 0.6117, 0.25], ["H", "4c", 0, 0.8823, 0.25], ["H", "8d", 0.25, 0.25, 0]], "relaxed_in": "r²SCAN", "starting_structure": "a calculated one from the Alexandria database"}, "values": {"electron_mass_mₑ": 0.75, "electron_masses_by_direction_mₑ": {"along a": 0.61, "along c": 0.66, "along b": 1.2}, "electron_density_of_states_mass_mₑ": 1.1, "effective_density_of_conduction_states_at_300_K_per_cm3": 3e+19, "conduction_bottom_at": "near k = (0.49, 0, 0)", "distance_to_the_next_conduction_band_eV": 0.85, "hole_mass_mₑ": 1.8, "hole_masses_by_direction_mₑ": {"along c": 1.1, "along a": 1.5, "along b": 13}, "hole_density_of_states_mass_mₑ": 5.5, "effective_density_of_valence_states_at_300_K_per_cm3": 3.2e+20, "valence_top_at": "near k = (0.47, 0.08, 0.47)", "distance_to_the_next_valence_band_eV": 0.0}, "ground_state": {"method": "r²SCAN", "program": "dft", "energy_above_hull_meV_per_atom": 21, "magnetic_order": "none"}, "run_times": {"this_property": ["r²SCAN single point with band energies, 2 runs (14 atoms, 36 k-points): 6 s (bands at 1 k-point) and 27 s (bands at 42 k-points) on 4 vCPUs (Intel Xeon).", "r²SCAN single point with band energies, 5 runs (14 atoms, 36 k-points): from 8 s (bands at 258 k-points) to 18 s (bands at 320 k-points) on 16 vCPUs (Intel Xeon), summing to 64 s.", "BoltzTraP2, band interpolation and Boltzmann transport (14 atoms, 4 bands, 775 irreducible k-points): 15 s on 4 vCPUs (Intel Xeon).", "Together these used 20 vCPU-minutes."]}}